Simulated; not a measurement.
{"formula": "KMgPaTe3", "space_group": "P2_1/m", "property": "orbital make-up of the electronic states", "method": {"name": "r²SCAN+rVV10, with Löwdin's projections of the states", "program": "our DFT code", "known_error": "In our tests on 61 crystals, our DFT code and VASP agreed within 0.05 eV on a centre and 1 point on a share nine times in ten, but another choice of orbitals often changes a share by 10 to 60% of itself, and typically moves a centre by 0.1 eV, or by 0.3 for an early metal's d and 0.7 for a metal's p."}, "notes": ["Our DFT code projects the states on free atoms' orbitals, made orthogonal by Löwdin's method, and our own script averages over energy, so counts and shares are approximate.", "A shell's centre is the mean energy of the middle 80% of its filled states, over all its element's atoms, and its marks are the means around their 10% and 90% points. Its count includes its share of the bonds, so a formally empty shell has one too.", "Energies are from the valence-band top, and states are counted down to −12 eV, or −17 for K 3p, Pa 6d, Te 5s and Te 5p. A shell may have gaps between its marks, so its centre is a mean and needn't be a level. Weight in a distant band can pull a mark far out, and the centre too.", "In reality the 5f states of Pa are much changed by spin–orbit coupling and by correlation, which are left out, so their figures are only a rough guide.", "The shares of the highest filled and the lowest empty state are means over any states that are degenerate with them. Those within 0.3 eV can differ, since a flatter band nearby can outweigh that state.", "The rest of the states lies in shells that aren't named, such as most elements' outer s, or in no orbital, as between the atoms. Most metals' empty p shells aren't projected on, so their neighbours' counts and shares take in part of that weight.", "The d shell of Pa is wide enough to take in part of the neighbours' states, so its weight in the filled states can be too high.", "These states are calculated without spin–orbit coupling, which would split Te 5p.", "The remaining notes are on the crystal's structure and ground state.", "A partly filled 5f shell has several states in r²SCAN, and a calculation can end in one that is up to 0.1 eV per atom above the lowest, with another gap and another ranking of the magnetic orders.", "Spin–orbit coupling, which is left out, splits the 5f bands of protactinium, and may change the band gap markedly.", "r²SCAN+rVV10 can choose the wrong magnetic order, or give one to a crystal that really has none."], "caution": "The crystal's structure or ground state is in some doubt; see the notes after the results.", "values": {"filled_shells": {"K 3p": {"electrons_per_atom": 6.0, "centre_eV": -15.16, "lower_mark_eV": -15.2, "upper_mark_eV": -15.1}, "Pa 6d": {"electrons_per_atom": 2.7, "centre_eV": null, "lower_mark_eV": null, "upper_mark_eV": -0.6}, "Pa 5f": {"electrons_per_atom": 1.8, "centre_eV": -0.87, "lower_mark_eV": -2.9, "upper_mark_eV": -0.1}, "Te 5s": {"electrons_per_atom": 1.7, "centre_eV": -11.52, "lower_mark_eV": -12.1, "upper_mark_eV": -10.0}, "Te 5p": {"electrons_per_atom": 4.7, "centre_eV": -3.08, "lower_mark_eV": -4.6, "upper_mark_eV": -2.1}}, "shares_within_0.3_eV_of_the_valence_band_top_percent": {"Pa 5f": 84, "Pa 6d": 10, "Te 5p": 4, "the rest": 2}, "shares_within_0.3_eV_of_the_conduction_band_bottom_percent": {"Pa 5f": 78, "Pa 6d": 13, "Te 5p": 4, "the rest": 4}, "shares_of_the_highest_filled_state_percent": {"Pa 5f": 61, "Pa 6d": 27, "Te 5p": 8, "Te 5s": 1, "the rest": 4}, "shares_of_the_lowest_empty_state_percent": {"Pa 5f": 77, "Pa 6d": 16, "Te 5p": 3, "the rest": 4}}, "structure": {"cell": {"a": 9.618, "b": 4.428, "c": 10.421, "beta": 108.53}, "sites": [["K", "2e", 0.1923, 0.25, 0.2395], ["Mg", "2e", 0.0878, 0.25, 0.6106], ["Pa", "2e", 0.6396, 0.25, 0.1162], ["Te", "2e", 0.1208, 0.25, 0.8803], ["Te", "2e", 0.5473, 0.25, 0.8043], ["Te", "2e", 0.782, 0.25, 0.4643]], "relaxed_in": "r²SCAN+rVV10", "starting_structure": "a calculated one from the Alexandria database"}, "ground_state": {"method": "r²SCAN+rVV10", "program": "our DFT code", "energy_above_hull_meV_per_atom": null, "magnetic_order": "antiferromagnetic", "kind_of_order_is_decided_in_this_method": false}, "notes_on_the_results": {"notes": ["Part of Pa 6d lies far down, among the s bands, which pull its lower mark down to −9.7 eV, and can pull its centre too, which comes out at −3.33 eV, so neither is given as a value.", "The highest energy at which K 3p holds most of the states is −15.08 eV, and the next band begins 2.65 eV above that.", "The remaining notes are on the crystal's structure and ground state.", "The ground state's moments on protactinium are the spins alone, without the orbital moments that spin–orbit coupling brings. The real moments on protactinium, and their order, may be quite different, or they may vanish.", "The magnetic order is undecided, since the lowest states are too close to rank with confidence.", "An order of the f orbitals shifts atoms by up to 0.02 Å, which is averaged out in the structure that is given.", "In r²SCAN+rVV10, a gap as narrow as this crystal's is often half the real one, or less.", "The f electrons can settle in several states here, and a plain start needn't reach the lowest. So after a first relaxation and search of the magnetic orders, our DFT code searched for it, on coarse settings and with no symmetry imposed. The r²SCAN+rVV10 structure and order were then found again, starting from that search's orbitals, which may have less symmetry than the structure that is given. A lower state may still exist, as in a larger cell. The crystal isn't compared with competing phases, since their orbitals weren't searched in that way. The ground state wasn't run with spin–orbit coupling, since such a run can't be started from chosen orbitals here."]}, "run_times": {"this_property": ["Our DFT code, r²SCAN+rVV10 single point with density of states (24 atoms, 63 k-points, 260-point k-mesh for the density of states, spin-polarised): 25 min on 16 vCPUs (Intel Xeon)."]}}